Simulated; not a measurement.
{"formula": "LaZn3Ge", "space_group": "Cmcm", "property": "electron–phonon coupling and superconductivity", "method": {"name": "Harmonic phonons and their coupling to the electrons by linear response in r²SCAN, without spin–orbit coupling, and then the isotropic Eliashberg equations, with an assumed μ* of 0.13, the conventional value (arXiv:cond-mat/9604124), which we take at the phonons' root mean square energy", "program": "dft", "known_error": "In our tests on 39 superconductors it gave 0.3 to 5.5 times the measured transition temperature, and typically 1.3 times, on 20 its λ was typically 1.5 times the value inferred from experiment, and a few metals that hardly superconduct, or don't, got transitions of up to 12 K."}, "notes": ["The mesh of phonons stands for a supercell 12 Å wide. The electrons' smearing of 0.4 eV, with which the phonons were calculated, can hide a weak charge-density wave. For the sums over the Fermi surface, the phonons and their coupling were interpolated onto a much denser mesh.", "A transition temperature of zero means that none was found down to 0.1 K.", "Our own script gets the gap at 0 K, which is Δ and not 2Δ, from the isotropic transition by Mitrović's fit, the coherence length from that gap, and the penetration depth from λ and the plasma energy, as means over directions for a crystal without defects."], "caution": "Some of these results are doubtful; see the notes after them.", "structure": {"cell": {"a": 6.079, "b": 10.53, "c": 6.001}, "sites": [["La", "4c", 0, 0.2486, 0.25], ["Zn", "4c", 0, 0.8736, 0.25], ["Zn", "8e", 0.2497, 0, 0], ["Ge", "4c", 0, 0.6373, 0.25]], "relaxed_in": "r²SCAN", "starting_structure": "a calculated one from the Alexandria database"}, "values": {"electron_phonon_coupling_lambda": 0.38, "lambda_by_the_element_that_moves": {"La": 0.09, "Zn": 0.22, "Ge": 0.07}, "three_lowest_branches_share_of_lambda_percent": 26, "most_strongly_coupled_share_of_the_zone_that_gives_half_of_lambda_percent": 47, "superconducting_temperature_K": 0.14, "superconducting_temperature_at_other_mu_star_K": {"0.10": 0.38, "0.16": 0}, "superconducting_temperature_anisotropic_K": 0.15, "superconducting_temperature_by_mcmillans_formula_K": 0.17, "superconducting_temperature_by_allen_and_dynes_formula_K": 0.17, "superconducting_gap_meV": 0.022, "london_penetration_depth_nm": 50, "coherence_length_nm": 5100, "sommerfeld_coefficient_with_phonon_enhancement_mJ_per_K2_per_mol_of_formula_units": 4.7, "states_of_both_spins_at_fermi_level_per_eV_per_atom": 0.29, "plasma_energy_eV": 4.6, "root_mean_square_fermi_speed_1e6_m_per_s": 0.73, "coupling_weighted_logarithmic_mean_phonon_energy_meV": 12, "coupling_weighted_root_mean_square_phonon_energy_meV": 15, "lambda_times_mean_square_phonon_energy_meV2": 85, "phonon_energy_below_which_half_of_lambda_lies_meV": 13, "highest_phonon_energy_meV": 29}, "ground_state": {"method": "r²SCAN", "program": "dft", "energy_above_hull_meV_per_atom": 0, "magnetic_order": "none"}, "notes_on_the_results": {"notes": ["The anisotropic transition temperature is from equations that let the gap vary over the Fermi surface, and follow the density of states away from the Fermi level. At a quarter of that temperature, the middle 90% of the states at the Fermi level have gaps of 0.019 to 0.027 meV, a spread of 35% of their mean. With a transition under 1 K, that spread is unsure, and isn't among the values.", "With an eighth of the points on the mesh for the Fermi surface, λ comes out within 1%, and the transition within 0.1 K. The full mesh's density of states is within 3% of the converged one. The phonons' own mesh wasn't refined. At q = (0, 0, 0.5), q = (0, 1, 0.5) and q = (0.5, 0.5, 0) in the reciprocal axes of the cell that is given, where a distortion would double the primitive cell, the phonons are merely interpolated, so an instability there could be missed."]}, "run_times": {"this_property": ["r²SCAN single point, 2 runs (10 atoms): 14 s (72 k-points) and 29 s (448 k-points) on 4 vCPUs (Intel Xeon).", "r²SCAN relaxation (10 atoms, 200 k-points, 4 steps): 11 s on 16 vCPUs (Intel Xeon).", "r²SCAN DFPT electron–phonon coupling with its ground state, Boltzmann resistivity and Eliashberg equations (10 atoms, 216 k-points, 8-point q-mesh, 4,096-point fine k- and q-mesh): 57 min on 60 vCPUs (Intel Xeon).", "Together these used 57 vCPU-hours."]}}